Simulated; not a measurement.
{"material": "Pd(111) on Al-ended Ti₂AlN(0001) (211 MAX structure)", "family": "metal films on ceramics with which they would react", "design": {"metal": "Pd(111)", "substrate": "Ti2AlN(0001):Al"}, "interface": "Pd(111) on Al-ended Ti₂AlN(0001) (211 MAX structure)", "metal_structure": "fcc", "model": "A clean film on a clean face, at 0 K. It is strained to a common cell with at least six of its atoms to a layer, and never to a smaller one or a multiple of that, even where the two lattices match, so it usually meets the face at many different sites. The work of adhesion is the work to part them, or twice the metal's surface energy if that is less. The contact angle follows from it by the Young–Dupré equation.", "method": "r²SCAN+rVV10 with PAW at 450 eV, in the DFT code. The learned potential PET-MAD searched for the face's reconstruction and the film's placing, and DFT relaxed the lowest that it found, with the ceramic's lower half held and the film's outer layers rigid. There is no dipole correction. Each material's crystal and surface energy, and an insulator's band edges, were calculated once beforehand, and aren't among this design's timed runs.", "check_against_measurements": {"summary": "This method failed its check. On 45 pairs that would react, changes in the work of adhesion were 1.3 J/m² from those of liquid drops, mostly read at second hand, where 0.45 was allowed and predicting none gives 0.94. Under half of the large changes had the right sign. The drops' works were divided by 0.78, for temperature. A real drop lies on the products of its reaction, while this film lies on the unreacted crystal. The angle was not scored, and the height and any barrier are unchecked.", "properties": {}}, "warnings": ["This face's ending names its highest atoms, or an ionic crystal's highest cation, which needn't make up its whole outer plane."], "work_of_adhesion_J_per_m2": 3.78, "work_to_part_J_per_m2": 4.67, "work_to_part_before_sides_relax_J_per_m2": 4.81, "work_to_part_by_PET_MAD_J_per_m2": 4.1, "given_back_as_sides_relax_J_per_m2": {"film": 0.11, "ceramic": 0.03}, "contact_angle_degrees": 0, "metal_surface_energy_J_per_m2": 1.89, "ceramic_surface_energy_mean_of_both_faces_J_per_m2": 2.55, "first_layer_above_highest_ceramic_atom_angstrom": 2.06, "first_layer_to_nearest_ceramic_atom": {"Pd–Al": {"least_angstrom": 2.36, "mean_angstrom": 2.4, "film_atoms": 12, "film_atoms_near_the_least": 12, "near_means_within_angstrom": 0.35}, "Pd–Ti": {"least_angstrom": 4.18, "mean_angstrom": 4.45, "film_atoms": 12, "film_atoms_near_the_least": 11, "near_means_within_angstrom": 0.35}, "Pd–N": {"least_angstrom": 5.35, "mean_angstrom": 5.59, "film_atoms": 12, "film_atoms_near_the_least": 10, "near_means_within_angstrom": 0.35}}, "in_the_top_angstrom_of_a_cell_of_the_bare_face": "1 Al", "area_angstrom2": 76.4, "film_principal_strains": [0.0389, -0.065], "angle_as_laid_between_film_shortest_in_plane_bond_and_face_shortest_repeat_degrees": 27.5, "k_mesh": [5, 2, 1], "crystals": ["Ti₂AlN is indexed in P63/mmc, with a = 2.971 Å, c = 13.601 Å, as DFT relaxed it. It started from the Materials Project's entry mp-4978, which PET-MAD relaxed first."], "structure_relaxed_by_PET_MAD": {"cell_angstrom": [[4.456, 2.573, 0.0], [-7.427, 12.864, 0.0], [0.0, 0.0, 31.303]], "elements": ["Al", "Al", "Al", "Al", "Al", "Al", "Al", "Al", "Al", "Al", "Ti", "Ti", "Ti", "Ti", "Ti", "Ti", "Ti", "Ti", "Ti", "Ti", "N", "N", "N", "N", "N", "N", "N", "N", "N", "N", "Ti", "Ti", "Ti", "Ti", "Ti", "Ti", "Ti", "Ti", "Ti", "Ti", "Al", "Al", "Al", "Al", "Al", "Al", "Al", "Al", "Al", "Al", "Ti", "Ti", "Ti", "Ti", "Ti", "Ti", "Ti", "Ti", "Ti", "Ti", "N", "N", "N", "N", "N", "N", "N", "N", "N", "N", "Ti", "Ti", "Ti", "Ti", "Ti", "Ti", "Ti", "Ti", "Ti", "Ti", "Pd", "Pd", "Pd", "Pd", "Pd", "Pd", "Pd", "Pd", "Pd", "Pd", "Pd", "Pd", "Pd", "Pd", "Pd", "Pd", "Pd", "Pd", "Pd", "Pd", "Pd", "Pd", "Pd", "Pd", "Pd", "Pd", "Pd", "Pd", "Pd", "Pd", "Pd", "Pd", "Pd", "Pd", "Pd", "Pd", "Pd", "Pd", "Pd", "Pd", "Pd", "Pd", "Pd", "Pd", "Pd", "Pd", "Pd", "Pd"], "positions_angstrom": [[-1.365, 11.116, 16.855], [-4.44, 11.22, 16.851], [0.002, 8.538, 16.849], [-3.068, 8.626, 16.864], [1.445, 6.029, 16.853], [-1.396, 6.05, 16.825], [3.014, 3.536, 16.866], [0.001, 3.316, 16.861], [-3.017, 13.678, 16.817], [1.552, 0.83, 16.846], [-4.455, 9.443, 14.587], [-2.961, 11.999, 14.589], [-2.967, 6.865, 14.598], [-1.485, 9.428, 14.6], [-1.48, 4.288, 14.6], [0.009, 6.866, 14.581], [0.009, 1.71, 14.587], [1.484, 4.29, 14.604], [-5.943, 12.004, 14.589], [2.972, 1.726, 14.594], [-5.942, 10.293, 13.431], [-4.453, 12.866, 13.437], [-4.455, 7.718, 13.438], [-2.966, 10.29, 13.433], [-2.963, 5.149, 13.436], [-1.485, 7.72, 13.435], [-1.485, 2.573, 13.441], [0.003, 5.144, 13.437], [0.002, -0.002, 13.432], [1.488, 2.576, 13.436], [-1.482, 11.146, 12.267], [-4.454, 11.148, 12.266], [0.003, 8.576, 12.269], [-2.97, 8.574, 12.268], [1.489, 6.001, 12.27], [-1.482, 6.002, 12.269], [2.972, 3.432, 12.269], [0.001, 3.428, 12.27], [-2.972, 13.719, 12.266], [1.488, 0.857, 12.267], [-4.456, 9.434, 10.035], [-2.971, 12.007, 10.035], [-2.971, 6.861, 10.035], [-1.485, 9.434, 10.035], [-1.485, 4.288, 10.035], [0.0, 6.861, 10.035], [0.0, 1.715, 10.035], [1.486, 4.288, 10.035], [-5.942, 12.007, 10.035], [2.971, 1.715, 10.035], [-1.487, 11.151, 7.791], [-4.458, 11.151, 7.791], [-0.002, 8.578, 7.791], [-2.973, 8.578, 7.791], [1.484, 6.005, 7.791], [-1.487, 6.005, 7.791], [2.969, 3.432, 7.791], [-0.002, 3.432, 7.791], [-2.973, 13.724, 7.791], [1.484, 0.859, 7.791], [-1.488, 12.866, 6.629], [-4.459, 12.866, 6.629], [-0.002, 10.294, 6.629], [-2.973, 10.294, 6.629], [1.483, 7.721, 6.629], [-1.488, 7.721, 6.629], [2.969, 5.148, 6.629], [-0.002, 5.148, 6.629], [4.454, 2.575, 6.629], [1.483, 2.575, 6.629], [-4.458, 9.436, 5.5], [-2.973, 12.009, 5.5], [-2.973, 6.863, 5.5], [-1.487, 9.436, 5.5], [-1.487, 4.29, 5.5], [-0.002, 6.863, 5.5], [-0.002, 1.717, 5.5], [1.484, 4.29, 5.5], [-5.944, 12.009, 5.5], [2.969, 1.717, 5.5], [-1.844, 2.93, 18.871], [0.363, 4.282, 18.976], [-2.106, 5.667, 19.026], [-4.333, 7.288, 18.845], [0.137, 6.967, 18.77], [-2.055, 8.525, 18.99], [-4.508, 9.944, 18.861], [-6.755, 11.565, 19.005], [-2.336, 11.312, 18.986], [-4.548, 12.836, 18.787], [0.368, 1.451, 18.824], [2.635, 2.639, 19.01], [-1.113, 1.593, 21.25], [1.113, 2.884, 21.275], [-1.214, 4.374, 21.283], [-3.623, 5.892, 21.252], [1.004, 5.704, 21.237], [-1.363, 7.143, 21.268], [-3.696, 8.68, 21.252], [-6.054, 10.158, 21.276], [-1.468, 9.968, 21.27], [-3.856, 11.47, 21.246], [-6.16, 13.006, 21.234], [-3.914, 14.24, 21.278], [-0.319, 0.262, 23.556], [1.91, 1.549, 23.556], [-0.442, 3.05, 23.556], [-2.794, 4.55, 23.556], [1.786, 4.336, 23.556], [-0.566, 5.837, 23.556], [-2.918, 7.338, 23.556], [-5.27, 8.839, 23.556], [-0.69, 8.624, 23.556], [-3.042, 10.125, 23.556], [-5.394, 11.626, 23.556], [-3.166, 12.912, 23.556], [-1.969, 3.121, 25.803], [0.259, 4.407, 25.803], [-2.093, 5.908, 25.803], [-4.445, 7.409, 25.803], [0.135, 7.195, 25.803], [-2.217, 8.696, 25.803], [-4.569, 10.196, 25.803], [-6.921, 11.697, 25.803], [-2.341, 11.483, 25.803], [-4.693, 12.984, 25.803], [0.383, 1.62, 25.803], [2.611, 2.907, 25.803]]}, "structure_relaxed_by_DFT": {"cell_angstrom": [[4.456, 2.573, 0.0], [-7.427, 12.864, 0.0], [0.0, 0.0, 31.303]], "elements": ["Al", "Al", "Al", "Al", "Al", "Al", "Al", "Al", "Al", "Al", "Ti", "Ti", "Ti", "Ti", "Ti", "Ti", "Ti", "Ti", "Ti", "Ti", "N", "N", "N", "N", "N", "N", "N", "N", "N", "N", "Ti", "Ti", "Ti", "Ti", "Ti", "Ti", "Ti", "Ti", "Ti", "Ti", "Al", "Al", "Al", "Al", "Al", "Al", "Al", "Al", "Al", "Al", "Ti", "Ti", "Ti", "Ti", "Ti", "Ti", "Ti", "Ti", "Ti", "Ti", "N", "N", "N", "N", "N", "N", "N", "N", "N", "N", "Ti", "Ti", "Ti", "Ti", "Ti", "Ti", "Ti", "Ti", "Ti", "Ti", "Pd", "Pd", "Pd", "Pd", "Pd", "Pd", "Pd", "Pd", "Pd", "Pd", "Pd", "Pd", "Pd", "Pd", "Pd", "Pd", "Pd", "Pd", "Pd", "Pd", "Pd", "Pd", "Pd", "Pd", "Pd", "Pd", "Pd", "Pd", "Pd", "Pd", "Pd", "Pd", "Pd", "Pd", "Pd", "Pd", "Pd", "Pd", "Pd", "Pd", "Pd", "Pd", "Pd", "Pd", "Pd", "Pd", "Pd", "Pd"], "positions_angstrom": [[-1.371, 11.106, 16.843], [-4.45, 11.227, 16.833], [-0.036, 8.537, 16.833], [-3.056, 8.617, 16.854], [1.448, 6.001, 16.834], [-1.426, 6.032, 16.815], [2.982, 3.553, 16.853], [-0.028, 3.342, 16.846], [-3.025, 13.7, 16.814], [1.558, 0.829, 16.831], [-4.457, 9.444, 14.588], [-2.961, 12.002, 14.591], [-2.974, 6.864, 14.599], [-1.49, 9.429, 14.599], [-1.486, 4.286, 14.596], [0.001, 6.862, 14.58], [0.006, 1.71, 14.588], [1.477, 4.289, 14.6], [-5.944, 12.008, 14.59], [2.97, 1.728, 14.591], [-5.941, 10.294, 13.433], [-4.453, 12.868, 13.442], [-4.458, 7.72, 13.442], [-2.969, 10.292, 13.436], [-2.97, 5.148, 13.438], [-1.488, 7.719, 13.436], [-1.486, 2.572, 13.44], [-0.002, 5.146, 13.435], [0.001, 0.002, 13.433], [1.484, 2.576, 13.436], [-1.484, 11.15, 12.264], [-4.454, 11.153, 12.264], [0.0, 8.58, 12.265], [-2.97, 8.577, 12.265], [1.488, 6.004, 12.264], [-1.487, 6.004, 12.264], [2.97, 3.433, 12.264], [-0.0, 3.432, 12.264], [-2.97, 13.724, 12.264], [1.488, 0.859, 12.263], [-4.456, 9.434, 10.035], [-2.971, 12.007, 10.035], [-2.971, 6.861, 10.035], [-1.485, 9.434, 10.035], [-1.485, 4.288, 10.035], [0.0, 6.861, 10.035], [0.0, 1.715, 10.035], [1.486, 4.288, 10.035], [-5.942, 12.007, 10.035], [2.971, 1.715, 10.035], [-1.487, 11.151, 7.791], [-4.458, 11.151, 7.791], [-0.002, 8.578, 7.791], [-2.973, 8.578, 7.791], [1.484, 6.005, 7.791], [-1.487, 6.005, 7.791], [2.969, 3.432, 7.791], [-0.002, 3.432, 7.791], [-2.973, 13.724, 7.791], [1.484, 0.859, 7.791], [-1.488, 12.866, 6.629], [-4.459, 12.866, 6.629], [-0.002, 10.294, 6.629], [-2.973, 10.294, 6.629], [1.483, 7.721, 6.629], [-1.488, 7.721, 6.629], [2.969, 5.148, 6.629], [-0.002, 5.148, 6.629], [4.454, 2.575, 6.629], [1.483, 2.575, 6.629], [-4.458, 9.436, 5.5], [-2.973, 12.009, 5.5], [-2.973, 6.863, 5.5], [-1.487, 9.436, 5.5], [-1.487, 4.29, 5.5], [-0.002, 6.863, 5.5], [-0.002, 1.717, 5.5], [1.484, 4.29, 5.5], [-5.944, 12.009, 5.5], [2.969, 1.717, 5.5], [-1.778, 2.924, 18.844], [0.434, 4.266, 18.982], [-2.055, 5.651, 19.056], [-4.291, 7.258, 18.85], [0.186, 6.951, 18.75], [-2.019, 8.496, 18.985], [-4.495, 9.907, 18.823], [-6.728, 11.53, 19.016], [-2.323, 11.269, 18.996], [-4.525, 12.812, 18.788], [0.415, 1.422, 18.833], [2.682, 2.618, 19.005], [-1.108, 1.588, 21.235], [1.124, 2.868, 21.256], [-1.189, 4.364, 21.274], [-3.609, 5.885, 21.24], [1.022, 5.706, 21.218], [-1.347, 7.143, 21.263], [-3.689, 8.678, 21.23], [-6.05, 10.142, 21.261], [-1.458, 9.96, 21.259], [-3.858, 11.455, 21.231], [-6.163, 12.99, 21.229], [-3.915, 14.223, 21.27], [-0.341, 0.279, 23.522], [1.887, 1.565, 23.522], [-0.465, 3.066, 23.522], [-2.817, 4.567, 23.522], [1.763, 4.352, 23.522], [-0.589, 5.853, 23.522], [-2.941, 7.354, 23.522], [-5.293, 8.855, 23.522], [-0.713, 8.641, 23.522], [-3.065, 10.142, 23.522], [-5.417, 11.642, 23.522], [-3.188, 12.929, 23.522], [-1.992, 3.138, 25.768], [0.236, 4.424, 25.768], [-2.116, 5.925, 25.768], [-4.468, 7.426, 25.768], [0.112, 7.211, 25.768], [-2.24, 8.712, 25.768], [-4.592, 10.213, 25.768], [-6.944, 11.714, 25.768], [-2.363, 11.499, 25.768], [-4.715, 13.0, 25.768], [0.36, 1.637, 25.768], [2.588, 2.923, 25.768]]}, "work_of_adhesion_is_capped": "The calculated work to part is larger than the metal's own work of cohesion, so the work of adhesion is the latter. The work to part is the interface's, and a margin of under about 0.1 J/m² doesn't settle which would break first.", "notes_on_the_results": {"warnings": ["By PET-MAD's energies of known phases, these two would react, by 0.43 eV an atom. This is their contact before any new phase has grown."]}, "run_times": ["search of a film's placings with PET-MAD (128 atoms): 64 s on 16 vCPUs (AMD EPYC).", "r²SCAN+rVV10 relaxation of a slab, 5 runs (48 to 128 atoms): 38 to 535 s each on 16 vCPUs (Intel Xeon)."]}